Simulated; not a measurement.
{"formula": "K2Cu3Zn(PO4)3F", "space_group": "P2_1/m", "property": "surface energy and band edges", "of": {"face": "(0 1 0)", "terminations": ["CuO, with 2 O at 0.88 Å beneath it as cut", "O, with KZnPO2F at 1.27 Å beneath it as cut"]}, "method": {"name": "r²SCAN on a slab, with HSE06 for the band edges that are marked so", "program": "dft"}, "notes": ["The cut breaks 10.4 K–O (2.77 to 3.19 Å), 5.2 Cu–O (1.94 to 2.44 Å), 2.6 Cu–F (1.93 Å) and 2.6 Zn–O (1.93 Å) bonds per nm², for the two new faces together.", "The slab's two sides differ, so its energy and stress are their means, and any pair of numbers is in the order of the terminations.", "The slab is bare and stoichiometric. A learned potential (PET-OMat) chose its cut and starting positions, from which r²SCAN relaxed it, with its middle held.", "The remaining notes are on the crystal's structure and ground state.", "r²SCAN can choose the wrong magnetic order, or give one to a crystal that really has none."], "caution": "Some of these results are doubtful; see the notes after them.", "values": {"mean_surface_energy_J_per_m2": null, "ionisation_energy_eV": null, "electron_affinity_eV": null}, "structure": {"cell": {"a": 4.885, "b": 14.414, "c": 7.898, "beta": 90.09}, "sites": [["K", "2a", 0, 0, 0], ["K", "2e", 0.0523, 0.25, 0.3642], ["Cu", "2c", 0, 0, 0.5], ["Cu", "4f", 0.4315, 0.637, 0.3555], ["Zn", "2e", 0.5315, 0.25, 0.0475], ["P", "2e", 0.0267, 0.25, 0.8226], ["P", "4f", 0.4977, 0.5669, 0.7045], ["O", "2e", 0.3452, 0.25, 0.8283], ["O", "2e", 0.9197, 0.25, 1.0061], ["O", "4f", 0.064, 0.662, 0.2726], ["O", "4f", 0.1916, 0.5768, 0.6594], ["O", "4f", 0.331, 0.0791, 0.4637], ["O", "4f", 0.4158, 0.1408, 0.1694], ["O", "4f", 0.4405, 0.5285, 0.2184], ["F", "2e", 0.5609, 0.25, 0.5124]], "relaxed_in": "r²SCAN", "starting_structure": "a measured one from the Crystallography Open Database", "slab": {"atoms": 88, "thickness_A": 28.8, "surface_cell": {"a": 4.89, "b": 7.9, "gamma": 90.1}}}, "ground_state": {"method": "r²SCAN", "program": "dft", "energy_above_hull_meV_per_atom": 0, "magnetic_order": "antiferromagnetic"}, "notes_on_the_results": {"notes": ["Those differ slightly, which adds to the error of any difference between the runs, and can by itself fail a check.", "The slab, or the cell that it's set against, may not have kept the crystal's state of spins and orbitals, since the slab has under a quarter of that cell's gap. So its figures are unreliable, and none is given as a value.", "The remaining notes are on the crystal's structure and ground state.", "Without a U, the gap in r²SCAN of a compound with moments on an open d shell can be several times too narrow."], "on_the_method": {"known_error": "None applies, since it gives no value."}}, "run_times": {"this_property": ["The learned potential PET-OMat, first guess at the structure, which DFT may not use (44 atoms): 14 s on 4 vCPUs (Intel Xeon).", "The learned potential PET-OMat, screening and relaxations of candidate slabs, 7 runs: from 8 s (at most 96 atoms) to 17 min (at most 200 atoms, 9 faces) on 16 vCPUs (Intel Xeon), summing to 45 min.", "r²SCAN relaxation in a fixed cell, with its SCF unconverged (132 atoms, 4 k-points, spin-polarised, cell with vacuum, 3 steps): 1.7 h on 16 vCPUs (Intel Xeon).", "r²SCAN relaxation in a fixed cell, out of memory (132 atoms, 4 k-points, spin-polarised, cell with vacuum): 7 s on 32 vCPUs (Intel Xeon).", "r²SCAN relaxation in a fixed cell (132 atoms, 4 k-points, spin-polarised, cell with vacuum, 21 steps): 4.3 h on 16 vCPUs (Intel Xeon).", "r²SCAN single point, 19 runs (spin-polarised): from 52 s (44 atoms, 25 k-points) to 39 min (220 atoms, 8 k-points, cell with vacuum) on 16 vCPUs, summing to 3.3 h.", "r²SCAN single point, 2 runs (132 atoms, spin-polarised, cell with vacuum): 19 min (48 k-points) and 25 min (36 k-points) on 32 vCPUs (Intel Xeon).", "r²SCAN relaxation in a fixed cell (220 atoms, 6 k-points, spin-polarised, cell with vacuum, 8 steps): 6.0 min on 32 vCPUs (AMD EPYC).", "r²SCAN relaxation in a fixed cell, 3 runs (spin-polarised, cell with vacuum): from 4.0 min (44 atoms, 12 k-points, 8 steps) to 22 min (88 atoms, 40 k-points, 7 steps) on 16 vCPUs (Intel Xeon), summing to 31 min.", "r²SCAN single point with band energies, 2 runs (spin-polarised): 36 s (44 atoms, 18 k-points, bands at 1 k-point) and 16 min (220 atoms, 8 k-points, bands at 14 k-points, cell with vacuum) on 16 vCPUs.", "HSE06 single point with band energies (44 atoms, 18 k-points, bands at 4 k-points, spin-polarised): 3.7 min on 32 vCPUs (Intel Xeon).", "HSE06 single point, 2 runs (spin-polarised, cell with vacuum): 11 min (44 atoms, 15 k-points) and 63 min (132 atoms, 4 k-points) on 16 vCPUs (Intel Xeon).", "Together these used 222 vCPU-hours.", "These runs were for 5 cuts of its faces together."]}}